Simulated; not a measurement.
{"series": "the O 1s line of O that is bonded to three Ti and two Zr at an interface, from that of the orthorhombic Hf₀.₅Zr₀.₅O₂ there, by the stack", "what_changes": "the stack, and the atom's own place and strain", "about": "These values are gathered from the members' own records, and the series may have further members that aren't given here. A pair of members is compared in the methods that have both. The methods disagree on it if two put it in opposite orders, each by more than any stated margin, and it's otherwise too close to tell if one is within that margin. Signs are counted likewise. A percentage is null where the mean size is within the margin. Agreement between methods doesn't show that they're right.", "quantities": [{"quantity": "its shift, in eV", "methods_and_checks": ["XPS binding energies by ΔSCF in VASP 6.6.1, with plane waves to 420 eV and PAW potentials, in the meta-GGA r²SCAN, the meta-GGA LAK and the GGA PBEsol, each self-consistent. A binding energy is the total energy with one core electron taken from one atom, less the ground state's, with the atoms held. The valence electrons relax about the hole. The hole is spherical and has no spin, and the other core electrons are frozen, so there are no multiplets, spin–orbit splittings, satellites or widths. The structures were relaxed beforehand in our DFT code's r²SCAN. The runs have the one k-point (¼, ¼, 0), 0.2 eV of Gaussian smearing and no spin. The electron goes to the Fermi level, so the cell stays neutral. The hole's periodic images are removed by this study's own model of a Gaussian charge between grounded plates, with the oxide's calculated optical permittivity. The metal's electrons screen the hole, partly on its own atom, whose gain is counted in the bands within about 1 eV of the Fermi level. Holes are made only in the metal and within about 5.5 Å of it, since in so small a cell a further one and its images can pull the oxide's conduction band down to the Fermi level. Each binding energy is calculated as a difference from the same line in a gas, and put on an absolute scale by the measured O 1s at 539.9 eV in H₂O (as given in Huang, J. Chem. Theory Comput., 20, 7990, 2024). A shift uses no measured value. Against measurements, this study's HSE06 values (r²SCAN's at metals) were off on average by 0.32 eV (28.4%) in 55 shifts of atoms at interfaces or defects (with the right sign in 50 of the 51 of 0.3 eV or more), 0.33 eV (12.1%) in 16 shifts between layers (with the right sign in 16 of the 16 of 0.3 eV or more) and 0.42 eV (42% of a typical shift of 1 eV) in 38 lines counted from another element's or from a metal's Fermi level. Our marks are 25% with nine right signs in ten for each of the first two groups, and 0.5 eV for the third. By those, the first misses. Without GeO₂'s values, whose miss led us to change Ge's PAW file, the first group was 0.29 eV (26.6%) off, and the first misses. 49 more measured values have no calculated one. A measured peak's assignment to a bonding is itself often inferred, and some were measured on another shell, as Ga's and Ge's 3d. Of the shifts in the first two groups, O's 12 were 0.50 eV (32.1%) off. As a test of the frozen core, HSE06's shifts between gas molecules were set against all-electron ΔSCF in PySCF: O 1s was, on average over 15 shifts, 0.02 eV (1%) off. Each value is one atom's, in one small model, and atoms of one bonding differ by a few tenths of an eV in a glass. The core is frozen but for the hole."], "members": [{"member": "O147 in a stack of orthorhombic Hf₀.₅Zr₀.₅O₂ between TiN(111) electrodes, 1.3 Å outside the electrode's outer plane at interface 1", "note": "At a gate the oxide's mean line has the screening of up to three holes, which the metal screens unevenly, so it's uncertain by a few tenths of an eV.", "r²SCAN": -0.12, "LAK": -0.12, "PBEsol": -0.09}, {"member": "O356 in a stack of orthorhombic Hf₀.₅Zr₀.₅O₂ between TiN(111) electrodes with 5.6 more O per nm², 1.4 Å outside the electrode's outer plane at interface 2", "note": "The oxide's first layer at interface 1 is polarised the other way, which makes a head-to-head wall about 5 Å in, with an extra O atom. The Zr atoms at the head-to-head wall can trap electrons, which then count in the charge state of a defect beside them. At a gate the oxide's mean line has the screening of up to three holes, which the metal screens unevenly, so it's uncertain by a few tenths of an eV.", "r²SCAN": -0.46, "LAK": -0.45, "PBEsol": -0.42}], "agreement": {"margin": 0.1, "all methods": {"on_each_member's_sign": {"agree": 1, "disagree": 0, "too_close_to_tell": 1}, "on_each_pair's_order": {"agree": 1, "disagree": 0}}, "LAK against r²SCAN": {"on_each_member's_sign": {"agree": 2, "disagree": 0}, "on_each_pair's_order": {"agree": 1, "disagree": 0}, "mean_difference": 0.005, "mean_absolute_difference_as_percent_of_the_mean_size": 1.7, "mean_absolute_difference_in_changes_between_members_as_percent_of_their_mean_size": 2.9}, "PBEsol against r²SCAN": {"on_each_member's_sign": {"agree": 1, "disagree": 0, "too_close_to_tell": 1}, "on_each_pair's_order": {"agree": 1, "disagree": 0}, "mean_difference": 0.035, "mean_absolute_difference_as_percent_of_the_mean_size": 12.1, "mean_absolute_difference_in_changes_between_members_as_percent_of_their_mean_size": 2.9}}}]}